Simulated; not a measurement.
{"formula": "Np(SO4)2", "space_group": "C2/m", "property": "Mössbauer parameters", "of": {"nucleus": "237Np"}, "method": {"name": "r²SCAN", "program": "dft", "known_error": "In our tests its isomer shifts missed 6 measured ones by 6 mm/s on average, of a range of 92."}, "notes": ["The parameters are for atoms at rest. They are calculated with harder PAW data than usual. Velocities are for the γ ray of 59.54 keV. They are calculated without the U, on the structure and in the magnetic order that r²SCAN+U gave. The coupling is eQVzz, for the ground level's tabulated quadrupole moment Q of +3886 mb (Stone, IAEA, INDC(NDS)-0833, 2021).", "The isomer shift is against NpAl₂, from the density at the nucleus by a straight line that is fitted to the measured shifts of 6 sites. So few sites, of which only one is in a metal, make the known error itself unsure. The one of Np(VI) was missed by 16 mm/s when it was left out of the fit. We haven't compared this nucleus's calculated couplings with measured ones.", "Spin–orbit coupling is left out, which can move the gradients at and beside Np. In our tests it moved some heavy elements' by next to nothing, and Bi's in Bi₂Se₃ by over half.", "The gradients are those of the magnetic state, whose order, uneven filling of the orbitals or slight distortion can give a site a gradient or an asymmetry that the structure's symmetry forbids.", "The remaining notes are on the crystal's structure and ground state.", "The ground state's moments on neptunium are the spins alone, without the orbital moments that spin–orbit coupling brings. The real moments on neptunium, and their order, may be quite different, or they may vanish.", "r²SCAN+U can choose the wrong magnetic order, or give one to a crystal that really has none."], "caution": "The crystal's structure or ground state is in some doubt; see the notes after the results.", "values": {"sites": {"Np": {"isomer_shift_mm_per_s": 5, "quadrupole_coupling_mm_per_s": null}}}, "structure": {"cell": {"a": 9.559, "b": 5.155, "c": 5.611, "beta": 110.03}, "sites": [["Np", "2a", 0, 0, 0], ["S", "4i", 0.2023, 0, 0.6919], ["O", "4i", 0.1612, 0, 0.4124], ["O", "4i", 0.3646, 0, 0.8072], ["O", "8j", 0.1327, 0.2249, 0.7755]], "relaxed_in": "r²SCAN+U (U = 1 eV on Np)", "starting_structure": "a calculated one from the Open Quantum Materials Database"}, "ground_state": {"method": "r²SCAN+U", "program": "dft", "energy_above_hull_meV_per_atom": 0, "magnetic_order": "ferromagnetic", "kind_of_order_is_decided_in_this_method": false}, "notes_on_the_results": {"notes": ["At Np the calculation gives a quadrupole coupling eQVzz of −148.16 mm/s, from Vzz = −75.7 at 50° to its shortest bond (to O) and η = 0.24, with Vzz in 10²¹ V/m².", "No quadrupole coupling is given as a value, since the f shell may be partly filled, and this calculation can't be relied on for which of its orbitals are filled.", "No hyperfine field is given, since at Np it usually comes mostly from the 5f electrons' orbital moment, which needs spin–orbit coupling.", "The remaining notes are on the crystal's structure and ground state.", "The magnetic order is undecided, since the lowest states are too close to rank with confidence.", "The gap depends on the order: in r²SCAN+U and on the same k-points, another state, with opposed spins and no net moment, has a gap that is 0.22 eV wider.", "The electrons with a U may settle in several states, and this is the lowest that a search found in this cell."]}, "run_times": {"this_property": ["r²SCAN single point (11 atoms, 72 k-points, spin-polarised): 34 s on 4 vCPUs (Intel Xeon).", "r²SCAN single point (11 atoms, 294 k-points, spin-polarised): 30 s on 16 vCPUs (Intel Xeon).", "r²SCAN single point with electric field gradients (11 atoms, 294 k-points, spin-polarised, 800 eV cutoff): 54 s on 16 vCPUs (Intel Xeon).", "Together these used 25 vCPU-minutes."]}}